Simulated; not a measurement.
{"material": "amorphous Ti₇₉La₁₃Nb₈ oxide", "nominal_atomic_percent": {"La": 4.37, "Nb": 2.69, "O": 66.39, "Ti": 26.55}, "how_its_cells_were_made": "The learned potential PET-MAD-S 1.6 cooled 6 melts of about 100 atoms (starting temperature 2800 to 3300 K) at 61 to 73 K/ps, with its pressure corrected to DFT's, to 45% of their starting temperature, and then to 300 K in a few ps. VASP, in r²SCAN+rVV10 without spin, then relaxed each glass's atoms and volume at 0 K. Springs kept the hot anions from pairing. So fast a quench leaves more disorder than a real glass has, and the composition may really crystallise or unmix.", "cells": 6, "density": {"method": "The volume that VASP's r²SCAN+rVV10 gave after the learned potential's quench.", "known_error": "It was 4% from the measured density (root mean square) in 45 oxide glasses and dense films.", "g_per_cm3": 4.45}, "thermal_conductivity": {"method": "Calculated by the harmonic theory of Allen and Feldman, in r²SCAN+rVV10 without spin, by our plane-wave PAW DFT code. That relaxed each cell's atoms again at its volume, to 0.003 eV/Å, and found its force constants by perturbation theory, at 500 eV and Γ. They were interpolated to 4×4×4 wavevectors, with the long-ranged forces of the Born charges. A mode's diffusivity sums its couplings to the others by the heat flux, and we gave that sum's delta function a Gaussian's standard deviation of 1.1 to 1.2 meV, which is four spacings of the lower half of the modes. The modes have Bose–Einstein statistics, and the structure is frozen at every temperature. Anharmonicity, the long free paths of sound waves, any electrons' heat and a film's interfaces are left out.", "known_error": "It usually reads low, and it failed its check on films. For about 55 bulk oxide glasses at room temperature, it gave a median 0.8 of the measured value, and 0.65 to 1.1 for eight in ten. About a quarter of those were measured as diffusivities, which we multiplied by our own heat capacities. For 19 oxide and nitride films the median was 0.8 too, but that range was 0.5 to 1.6, and it predicted the changes between one laboratory's films no better than assuming none. In–Zn and In–Ga–Zn oxides read 0.45 to 0.75, and no oxide of Hf or Zr could be checked. Other temperatures are nearly unchecked, and the cold values can be much lower still, as Si₃N₄'s was at 100 K.", "numerical_tests": "In tests on three to fourteen oxide cells each, other k-points, a higher cutoff or HSE06 moved the value at 300 K by under 2%. Twice the atoms moved Al₂O₃'s by 2%, and SiO₂'s by −1 ± 8%. VASP's force constants, with our own sum, agreed within 3% in two cells.", "at_300_k_w_per_m_k": 1.07, "its_standard_error_over_the_cells": 0.03, "by_cell_at_300_k_w_per_m_k": {"1": 1.13, "2": 1.17, "3": 1.04, "4": 1.01, "5": 0.985, "6": 1.11}, "thermal_diffusivity_at_300_k_mm2_per_s": 0.417, "by_temperature_w_per_m_k": {"100 K": 0.482, "150 K": 0.706, "200 K": 0.871, "250 K": 0.989, "300 K": 1.07, "400 K": 1.18, "500 K": 1.24, "600 K": 1.28}}, "minimum_thermal_conductivity": {"method": "Cahill and Pohl's formula, for comparison, with the speeds of sound from Voigt's averages of VASP's r²SCAN+rVV10 elastic constants. For those a learned potential proposed how the ions follow a strain.", "known_error": "For about 75 oxides and nitrides, the value at 300 K was a median 1.0 times the measured one, and 0.7 to 1.6 for eight in ten. Such cells' Young's moduli average about a fifth under the measured ones, so the speeds are probably a tenth low.", "longitudinal_and_transverse_speeds_km_per_s": [6.14, 3.13], "at_300_k_w_per_m_k": 1.1, "at_high_temperature_w_per_m_k": 1.3}, "thermodynamics": {"method": "Our harmonic sums over the same r²SCAN+rVV10 modes of our DFT code, at constant volume.", "known_error": "They weren't checked against measurements. They leave out anharmonicity, expansion, the glass transition and the configurational entropy.", "heat_capacity_j_per_g_k": {"100 K": 0.217, "150 K": 0.345, "200 K": 0.447, "250 K": 0.523, "300 K": 0.579, "400 K": 0.651, "500 K": 0.692, "600 K": 0.717}, "vibrational_entropy_at_300_k_j_per_k_and_mole_of_atoms": 18.1, "zero_point_energy_mev_per_atom": 72.1}, "vibrations": {"method": "Our sums over the same harmonic r²SCAN+rVV10 modes and Allen–Feldman diffusivities of our DFT code, with the cells pooled. A participation ratio is 1 where all atoms share a mode's energy equally.", "known_error": "They weren't checked against measurements. In four cells of various glasses, VASP's wavenumbers agreed within about 5 cm⁻¹ (root mean square). So small a cell describes the lowest band poorly, and overstates a localised mode's participation ratio.", "columns": ["per cent of the modes", "their mean diffusivity in mm²/s", "per cent of the conductivity at 300 K", "their mean participation ratio at Γ", "per cent of the infrared intensity at Γ, by the Born charges of every cell"], "by_wavenumber_per_cm": {"0 to 50": [1.2, 1.059, 4.1, 0.14, 0.1], "50 to 100": [5.3, 0.601, 10.1, 0.2, 0.9], "100 to 150": [7.6, 0.506, 12.2, 0.35, 2.0], "150 to 200": [8.4, 0.46, 11.9, 0.45, 4.4], "200 to 250": [8.9, 0.444, 11.7, 0.47, 6.6], "250 to 300": [8.8, 0.42, 10.4, 0.47, 8.4], "300 to 350": [8.4, 0.389, 8.7, 0.46, 10.9], "350 to 400": [7.6, 0.366, 7.0, 0.47, 10.7], "400 to 450": [7.4, 0.334, 5.7, 0.42, 10.4], "450 to 500": [6.8, 0.316, 4.6, 0.4, 9.5], "500 to 550": [6.2, 0.312, 3.8, 0.39, 9.8], "550 to 600": [5.4, 0.307, 3.0, 0.35, 7.9], "600 to 650": [4.6, 0.296, 2.2, 0.33, 6.9], "650 to 700": [3.0, 0.275, 1.2, 0.31, 3.4], "700 to 750": [2.6, 0.301, 1.0, 0.31, 2.1], "750 to 800": [2.7, 0.327, 1.0, 0.28, 2.2], "800 to 850": [2.5, 0.311, 0.8, 0.21, 1.8], "850 to 900": [1.9, 0.267, 0.4, 0.14, 1.4], "900 to 950": [0.7, 0.173, 0.1, 0.07, 0.5]}}, "dielectric_response": {"method": "Perturbation theory in r²SCAN+rVV10 by our DFT code, on a shifted 2×2×2 mesh, with the ions' part from the harmonic modes at Γ. One soft mode can dominate that part in a cell, so these are medians over every cell.", "known_error": "These weren't themselves checked against measurements. In 356 oxide cells both constants were a median 2% above those of a method in VASP, whose static constant erred by about 25% against measured oxides. That one was 1.6 to 1.8 times too high for five of nine films with much La or Zr, and only 0.4 to 0.6 of the four highest measured constants, those of Nb₂O₅, SrTa₂O₆, LaLuO₃ and a bismuth borate.", "electronic_dielectric_constant": 5.38, "static_dielectric_constant": 30.7, "mean_born_charges_e": {"La": 4.61, "Nb": 6.13, "O": -2.63, "Ti": 5.19}}, "run_times": ["r²SCAN+rVV10 relaxation, perturbation theory with a field and Allen–Feldman sums in our DFT code, 6 runs (98 to 104 atoms): 495 to 617 s each on 16 vCPUs (AMD EPYC)."]}